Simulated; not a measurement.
{"formula": "Co2FeGe", "space_group": "Fm-3m", "property": "phonon spectrum", "method": {"name": "harmonic phonons by finite displacements in r²SCAN", "program": "The DFT code for the forces and phonopy 4.13 for the interpolation, with our own scripts for the force constants and sums", "known_error": "In our tests on crystals that r²SCAN makes magnetic metals, the highest optical frequency at Γ, without any longitudinal shift, was typically 4% from the measured one and at worst 19% (12 crystals), but it gave a stable ferromagnet (hcp Co) a large imaginary mode in two programs."}, "notes": ["The force constants are from frozen waves at 3 distinct wavevectors, on a superlattice that is at least 8 Å across.", "The electrons are smeared by 0.15 eV, which weakens any anomaly that comes from the Fermi surface.", "On a superlattice under 10 Å across the displacements may be off by 5% or more, since it has few of the long waves on which they rest.", "The sums over the modes are given whether or not the crystal survives to each temperature, and leave out anharmonicity, thermal expansion, the electrons' part and the spins' part.", "The k-points can move a metal's low modes far: in our tests a denser mesh raised one by half in one metal, and made a large imaginary one real in another.", "An instability that the Fermi surface causes between the calculated wavevectors could be missed, as could a weak one to a uniform strain.", "The Debye temperature is that of a Debye spectrum with the same mean frequency, and can lie far from the usual one, which rests on the sound waves.", "The dispersion's lines are in the reciprocal axes of the conventional cell, and run from Γ up to the wave that doubles the primitive cell. A point with * is interpolated, which is least sure for the lowest branches, and can make a real mode imaginary. On a superlattice under 10 Å across, a low mode with * can be off by half or more, as one was in our test of HfVGe.", "The remaining notes are on the crystal's structure and ground state.", "r²SCAN can give a metal moments that are too large, or that the real one lacks, and can choose the wrong order."], "values": {"has_imaginary_modes": false, "highest_frequency_cm-1": 291, "optical_frequencies_at_gamma_cm-1": [214, 214, 214, 248, 248, 248, 252, 252, 252], "frequencies_at_zone_boundary_cm-1": {"L": [142, 142, 148, 148, 205, 221, 250, 255, 255, 256, 261, 261], "X": [144, 144, 174, 196, 196, 197, 197, 203, 259, 276, 291, 291]}, "dispersion_cm-1": {"(ζ, 0, 0)": {"ζ = 0": [0, 0, 0, 214, 214, 214, 248, 248, 248, 252, 252, 252], "ζ = 1/4*": [54, 54, 87, 202, 202, 210, 242, 250, 250, 258, 258, 260], "ζ = 1/2*": [104, 104, 162, 181, 181, 201, 227, 242, 242, 274, 274, 274], "ζ = 3/4*": [143, 143, 168, 168, 179, 210, 225, 225, 230, 281, 286, 286], "ζ = 1": [144, 144, 174, 196, 196, 197, 197, 203, 259, 276, 291, 291]}, "(ζ, ζ, 0)": {"ζ = 0": [0, 0, 0, 214, 214, 214, 248, 248, 248, 252, 252, 252], "ζ = 1/4*": [66, 74, 124, 196, 197, 207, 237, 248, 253, 261, 262, 263], "ζ = 1/2*": [114, 134, 173, 186, 197, 215, 222, 233, 239, 273, 273, 277], "ζ = 3/4*": [138, 167, 168, 194, 195, 199, 202, 209, 265, 275, 275, 288], "ζ = 1": [144, 144, 174, 196, 196, 197, 197, 203, 259, 276, 291, 291]}, "(ζ, ζ, ζ)": {"ζ = 0": [0, 0, 0, 214, 214, 214, 248, 248, 248, 252, 252, 252], "ζ = 1/8*": [43, 43, 79, 205, 208, 208, 249, 249, 251, 254, 254, 258], "ζ = 1/4*": [82, 82, 147, 193, 193, 199, 247, 250, 250, 258, 258, 269], "ζ = 3/8*": [116, 116, 171, 171, 188, 219, 236, 253, 253, 260, 260, 269], "ζ = 1/2": [142, 142, 148, 148, 205, 221, 250, 255, 255, 256, 261, 261]}}, "density_of_states": {"bin_width_cm-1": 20, "percent_of_modes": [0, 0, 0, 1, 1, 3, 5, 8, 11, 13, 12, 11, 10, 19, 6]}, "mean_frequency_cm-1": 211, "mean_frequency_by_element_cm-1": {"Co": 214, "Fe": 221, "Ge": 192}, "debye_temperature_of_the_mean_frequency_K": 404, "widest_gap_cm-1": 0, "zero_point_energy_meV_per_atom": 39.2, "vibrational_free_energy_meV_per_atom": {"50 K": 39, "100 K": 37, "200 K": 25, "298 K": 2, "600 K": -110, "1000 K": -318}, "vibrational_entropy_J_per_K_mol_atoms": {"50 K": 1.0, "100 K": 6.2, "200 K": 17.9, "298 K": 26.6, "600 K": 43.2, "1000 K": 55.8}, "isochoric_heat_capacity_J_per_K_mol_atoms": {"50 K": 3.2, "100 K": 12.4, "200 K": 20.5, "298 K": 22.8, "600 K": 24.4, "1000 K": 24.7}, "isochoric_specific_heat_at_298_K_J_per_g_K": 0.37, "mean_on_site_force_constant_N_per_m": {"Co": 169, "Fe": 170, "Ge": 170}, "rms_displacement_along_one_axis_at_298_K_Å": {"Co": 0.063, "Fe": 0.062, "Ge": 0.063}, "rms_displacement_along_one_axis_at_0_K_Å": {"Co": 0.038, "Fe": 0.038, "Ge": 0.037}}, "structure": {"cell": {"a": 5.703}, "sites": [["Co", "8c", 0.25, 0.25, 0.25], ["Fe", "4a", 0, 0, 0], ["Ge", "4b", 0.5, 0.5, 0.5]], "relaxed_in": "r²SCAN", "starting_structure": "a calculated one from the Materials Project"}, "ground_state": {"method": "r²SCAN", "program": "dft", "energy_above_hull_meV_per_atom": 0, "magnetic_order": "ferromagnetic"}, "notes_on_the_results": {"notes": ["The zone's boundary is listed only where a wave doubles the cell. The softest mode there has 63% of its kinetic energy on Ge and 37% on Co, and moves the atoms mostly across the wavevector. Ge moves furthest.", "The spectrum has no gap wider than 6 cm⁻¹.", "The forces are those of its calculated ferromagnetic order at 0 K."]}, "run_times": {"this_property": ["r²SCAN single point (4 atoms, 14×14×14 k-mesh, spin-polarised): 13 s on 4 vCPUs (AMD EPYC).", "r²SCAN single point, 6 runs (spin-polarised): from 1.8 min (4 atoms, 14×14×14 k-mesh) to 5.0 min (8 atoms, 1,372 k-points) on 16 vCPUs, summing to 18 min.", "phonopy, phonon spectrum and thermal properties from given force constants (4 atoms): 2 s on 4 vCPUs (Intel Xeon).", "phonopy, phonon density of states from given force constants (4 atoms): 1 s on 4 vCPUs (Intel Xeon).", "phonopy, phonon dispersion from given force constants (4 atoms): 1 s on 4 vCPUs (Intel Xeon).", "Together these used 4.8 vCPU-hours."]}}